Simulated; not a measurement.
{"formula": "Mg2GaO2(BO3)", "space_group": "Pbam", "property": "refractive index and optical absorption", "method": {"name": "r²SCAN by independent particles, moved to HSE06's gap, without excitons, local fields, phonons or spin–orbit coupling", "program": "dft", "known_error": "In our tests on 54 crystals with direct gaps over 1.2 eV, it missed the refractive index measured below the gap by 3% on average, while Abbe numbers were about a quarter too high, and absorption near the edge was often only half the measured."}, "notes": ["The onsets share the error of HSE06's gap. In our tests on 19 crystals other than halides to which it gave over 6 eV, HSE06 missed the measured gap, mostly an edge of absorption, by 0.65 eV on average, and was usually too narrow.", "The remaining notes are on the crystal's structure and ground state.", "The gap in r²SCAN is typically 20 to 30% too narrow, by our tests."], "values": {"refractive_index_at_long_wavelengths": 1.73, "electronic_permittivity": 2.98, "refractive_index_at_589_nm": 1.74, "refractive_index_at_589_nm_by_polarisation": {"along a": 1.75, "along b": 1.74, "along c": 1.74}, "birefringence_at_long_wavelengths": 0.013, "birefringence_at_589_nm": 0.013, "abbe_number": 65, "onset_of_direct_absorption_at_1_per_μm_eV": 6.25, "onset_above_band_gap_eV": 0.17, "onset_of_direct_absorption_at_10_per_μm_eV": 7.2, "direct_absorption_at_589_nm_per_μm": 0, "efficiency_of_an_ideal_solar_cell_0.5_μm_thick_by_direct_absorption_percent": 0.0}, "structure": {"cell": {"a": 9.226, "b": 12.252, "c": 2.969}, "sites": [["Mg", "2a", 0, 0, 0], ["Mg", "2d", 0, 0.5, 0.5], ["Mg", "4g", 0.0012, 0.2812, 0], ["Ga", "4h", 0.2392, 0.1159, 0.5], ["B", "4h", 0.2278, 0.8601, 0.5], ["O", "4g", 0.1104, 0.1431, 0], ["O", "4g", 0.1199, 0.577, 0], ["O", "4h", 0.1238, 0.358, 0.5], ["O", "4h", 0.1502, 0.9568, 0.5], ["O", "4h", 0.1515, 0.7622, 0.5]], "relaxed_in": "r²SCAN", "starting_structure": "a guess, made by putting other elements into another crystal's structure, and relaxing or resizing it with learned potentials"}, "ground_state": {"method": "r²SCAN", "program": "dft", "energy_above_hull_meV_per_atom": 0, "magnetic_order": "none"}, "notes_on_the_results": {"notes": ["Every transition is moved up by 1.01 eV, which makes the least direct gap 6.08 eV, as in HSE06. That is also its band gap.", "The transition across r²SCAN's least direct gap, at Γ, is forbidden or nearly so: its Kane energy 2|p|²/m is under 0.01 eV. The first transition at that point whose mean Kane energy is 1 eV or more lies 0.11 eV higher.", "Some polarisation reaches 1 per μm at 6.19 eV, and at 6.78 eV all of them do, a spread of 0.59 eV. By axis, it is first reached at 6.35 eV along a, 6.19 eV along b and 6.78 eV along c.", "Up to 13 eV, the mean ε₂, smoothed, has peaks of 2.8 at 10.1 eV and 4.3 at 12.2 eV."]}, "run_times": {"this_property": ["HSE06 single point with band energies (36 atoms, 24 k-points, bands at 5 k-points): 47 s on 16 vCPUs (AMD EPYC).", "r²SCAN single point with independent-particle optics, 2 runs (36 atoms, 60 k-points): 36 s (1 k-point for the optics, 58 empty bands) and 13 min (84 empty bands) on 4 vCPUs (AMD EPYC).", "Together these used 67 vCPU-minutes."]}}